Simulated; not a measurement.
{"material": "amorphous Mg₀.₈La₀.₂O₁.₁ on 4H-SiC", "family": "amorphous insulators on GaN and silicon carbide", "design": {"channel": "4H-SiC", "host": "Mg", "guest": "La", "share": 0.2, "nitrogen": 0}, "what": "one periodic stack of amorphous Mg₀.₈La₀.₂O₁.₁ and 4H-SiC(0001), with two interfaces", "formula": "La10Mg40C120H24O67Si120", "method": "Quenched from the melt with the learned potential PET-MAD, and partly relaxed in r²SCAN with the channel's inner planes held. The barriers use this stack's line-up, HSE06 edges for the channel, and dielectric-dependent PBE0 edges for the vibrating glass. The channel is two mirrored halves, whose backs are capped with hydrogen and face each other across a gap.", "check_against_measurements": {"summary": "Barriers for holes were compared with 18 photoemission values from three groups, mostly of simple oxides on GaN. A change of insulator within one group's values was 0.63 eV off, against 1.03 eV for predicting no change, but among the metal oxides alone it was hardly better than predicting no change. Barriers for electrons failed the same check (1.6 eV off, no better than no change), and oxynitrides, the interface's own dipole and the other properties are unchecked.", "properties": {"barrier for holes": {"bar": "missed, with an error in a change of 0.63 eV, where 0.5 was allowed and predicting no change gives 1.03", "least_change_taken_as_resolved": "0.65 eV"}}, "failed": {"barrier for electrons": "an error in a change of 1.63 eV, against a bar of 0.50 and 1.60 for predicting no change"}}, "known_limit": "Against 12 measured cases on GaN and SiC, ten of this method's conduction edges were within about 0.8 eV, as often high as low. MgO's was about 3 eV too low, and that of an oxide of Al and Ti 1.5 eV too high. So a change in the barrier for electrons between insulators was no better than predicting none.", "caveats": ["By our own rule, a cell is partly crystallised if its cations' strongest Bragg peak is over half a perfect crystal's. Glassy ones have 0.15 to 0.4 of it, and some lie between.", "The hybrid's gaps of these glasses can miss those of real films by about 2 eV either way. Silica's is 9.9 eV against a measured 8.9 (Afanas'ev and Stesmans, 2000), and MgO's barriers on GaN are 2.3 eV for holes and 0.1 for electrons, against a measured 1.2 and 2.8 (Supardan and colleagues, 2019)."], "why_null": "On GaN, this method put the conduction edge about 3 eV too low for MgO, and 1.5 eV too high for an oxide of Al and Ti, so it gives no barrier for electrons for insulators like those.", "quench_ps": 13.8, "partly_crystallised": false, "strongest_bragg_peak_of_the_cations": 0.196, "barriers_ev": {"electrons": null, "holes": 2.656}, "r2scan_gap_at_one_k_point_ev": 2.03, "largest_force_left_ev_angstrom": 0.064, "structure_from_learned_potential": {"lattice_angstrom": [[9.228, 5.328, 0.0], [-9.228, 5.328, 0.0], [0.0, 0.0, 45.022]], "sites_fractional": [["Si", 0.9976, 0.5052, 0.6081], ["Si", 0.1643, 0.8362, 0.6079], ["Si", 0.9932, 0.9971, 0.6104], ["Si", 0.1626, 0.3389, 0.6096], ["Si", 0.3329, 0.6706, 0.6083], ["Si", 0.3308, 0.1658, 0.6099], ["Si", 0.4933, 0.499, 0.6083], ["Si", 0.6627, 0.8342, 0.6088], ["Si", 0.4975, 0.0016, 0.6073], ["Si", 0.6639, 0.3335, 0.6086], ["Si", 0.827, 0.6661, 0.6094], ["Si", 0.8293, 0.1663, 0.6087], ["C", 0.1651, 0.6689, 0.5946], ["C", 0.3308, 0.0016, 0.5943], ["C", 0.1625, 0.1678, 0.5968], ["C", 0.3293, 0.5014, 0.5945], ["C", 0.4985, 0.8349, 0.5942], ["C", 0.4967, 0.3327, 0.5953], ["C", 0.6626, 0.6668, 0.5951], ["C", 0.8305, 0.0002, 0.5951], ["C", 0.6649, 0.1683, 0.5942], ["C", 0.8302, 0.502, 0.5948], ["C", 0.9946, 0.8325, 0.5953], ["C", 0.9958, 0.3359, 0.5953], ["Si", 0.1664, 0.6669, 0.5526], ["Si", 0.3329, 0.0005, 0.5526], ["Si", 0.1658, 0.1668, 0.5537], ["Si", 0.3325, 0.5, 0.5527], ["Si", 0.4999, 0.8334, 0.5525], ["Si", 0.4992, 0.3329, 0.553], ["Si", 0.6662, 0.6668, 0.5529], ["Si", 0.833, 0.0, 0.553], ["Si", 0.6665, 0.1671, 0.5526], ["Si", 0.8328, 0.5005, 0.5528], ["Si", 0.9987, 0.8332, 0.5531], ["Si", 0.9993, 0.3337, 0.553], ["C", 0.1667, 0.5, 0.5389], ["C", 0.3333, 0.8333, 0.5389], ["C", 0.1667, 1.0, 0.5389], ["C", 0.3333, 0.3333, 0.5389], ["C", 0.5, 0.6667, 0.5389], ["C", 0.5, 0.1667, 0.5389], ["C", 0.6667, 0.5, 0.5389], ["C", 0.8333, 0.8333, 0.5389], ["C", 0.6667, 1.0, 0.5389], ["C", 0.8333, 0.3333, 0.5389], ["C", 0.0, 0.6667, 0.5389], ["C", 0.0, 0.1667, 0.5389], ["Si", 0.1667, 0.5, 0.4968], ["Si", 0.3333, 0.8333, 0.4968], ["Si", 0.1667, 1.0, 0.4968], ["Si", 0.3333, 0.3333, 0.4968], ["Si", 0.5, 0.6667, 0.4968], ["Si", 0.5, 0.1667, 0.4968], ["Si", 0.6667, 0.5, 0.4968], ["Si", 0.8333, 0.8333, 0.4968], ["Si", 0.6667, 1.0, 0.4968], ["Si", 0.8333, 0.3333, 0.4968], ["Si", 0.0, 0.6667, 0.4968], ["Si", 0.0, 0.1667, 0.4968], ["C", 0.1667, 0.6667, 0.4828], ["C", 0.3333, 0.0, 0.4828], ["C", 0.1667, 0.1667, 0.4828], ["C", 0.3333, 0.5, 0.4828], ["C", 0.5, 0.8333, 0.4828], ["C", 0.5, 0.3333, 0.4828], ["C", 0.6667, 0.6667, 0.4828], ["C", 0.8333, 0.0, 0.4828], ["C", 0.6667, 0.1667, 0.4828], ["C", 0.8333, 0.5, 0.4828], ["C", 0.0, 0.8333, 0.4828], ["C", 0.0, 0.3333, 0.4828], ["Si", 0.1667, 0.6667, 0.4409], ["Si", 0.3333, 0.0, 0.4409], ["Si", 0.1667, 0.1667, 0.4409], ["Si", 0.3333, 0.5, 0.4409], ["Si", 0.5, 0.8333, 0.4409], ["Si", 0.5, 0.3333, 0.4409], ["Si", 0.6667, 0.6667, 0.4409], ["Si", 0.8333, 0.0, 0.4409], ["Si", 0.6667, 0.1667, 0.4409], ["Si", 0.8333, 0.5, 0.4409], ["Si", 0.0, 0.8333, 0.4409], ["Si", 0.0, 0.3333, 0.4409], ["C", 1.0, 0.5, 0.4271], ["C", 0.1667, 0.8333, 0.4271], ["C", 0.0, 0.0, 0.4271], ["C", 0.1667, 0.3333, 0.4271], ["C", 0.3333, 0.6667, 0.4271], ["C", 0.3333, 0.1667, 0.4271], ["C", 0.5, 0.5, 0.4271], ["C", 0.6667, 0.8333, 0.4271], ["C", 0.5, 1.0, 0.4271], ["C", 0.6667, 0.3333, 0.4271], ["C", 0.8333, 0.6667, 0.4271], ["C", 0.8333, 0.1667, 0.4271], ["Si", 1.0, 0.5, 0.385], ["Si", 0.1667, 0.8333, 0.385], ["Si", 0.0, 0.0, 0.385], ["Si", 0.1667, 0.3333, 0.385], ["Si", 0.3333, 0.6667, 0.385], ["Si", 0.3333, 0.1667, 0.385], ["Si", 0.5, 0.5, 0.385], ["Si", 0.6667, 0.8333, 0.385], ["Si", 0.5, 1.0, 0.385], ["Si", 0.6667, 0.3333, 0.385], ["Si", 0.8333, 0.6667, 0.385], ["Si", 0.8333, 0.1667, 0.385], ["C", 0.1667, 0.6667, 0.371], ["C", 0.3333, 0.0, 0.371], ["C", 0.1667, 0.1667, 0.371], ["C", 0.3333, 0.5, 0.371], ["C", 0.5, 0.8333, 0.371], ["C", 0.5, 0.3333, 0.371], ["C", 0.6667, 0.6667, 0.371], ["C", 0.8333, 0.0, 0.371], ["C", 0.6667, 0.1667, 0.371], ["C", 0.8333, 0.5, 0.371], ["C", 0.0, 0.8333, 0.371], ["C", 0.0, 0.3333, 0.371], ["H", 0.1667, 0.6667, 0.3472], ["H", 0.3333, 0.0, 0.3472], ["H", 0.1667, 0.1667, 0.3472], ["H", 0.3333, 0.5, 0.3472], ["H", 0.5, 0.8333, 0.3472], ["H", 0.5, 0.3333, 0.3472], ["H", 0.6667, 0.6667, 0.3472], ["H", 0.8333, 0.0, 0.3472], ["H", 0.6667, 0.1667, 0.3472], ["H", 0.8333, 0.5, 0.3472], ["H", 0.0, 0.8333, 0.3472], ["H", 0.0, 0.3333, 0.3472], ["Si", 0.0046, 0.4979, 0.9978], ["Si", 0.1684, 0.8301, 0.9982], ["Si", 0.003, 0.0013, 0.9997], ["Si", 0.1753, 0.3345, 0.0003], ["Si", 0.3361, 0.6629, 0.9992], ["Si", 0.3386, 0.166, 0.9998], ["Si", 0.5114, 0.5017, 0.9998], ["Si", 0.6713, 0.8339, 0.0004], ["Si", 0.5007, 0.9936, 0.0013], ["Si", 0.6718, 0.333, 0.0014], ["Si", 0.8377, 0.6673, 0.9982], ["Si", 0.8342, 0.1636, 0.9995], ["C", 0.1693, 0.6641, 0.0128], ["C", 0.3338, 0.997, 0.0137], ["C", 0.1709, 0.1664, 0.0136], ["C", 0.3404, 0.4998, 0.0136], ["C", 0.5017, 0.8283, 0.0143], ["C", 0.5041, 0.3328, 0.0144], ["C", 0.6741, 0.6684, 0.014], ["C", 0.8368, 0.0001, 0.0142], ["C", 0.6687, 0.1639, 0.0144], ["C", 0.84, 0.5019, 0.0128], ["C", 0.0031, 0.8334, 0.0128], ["C", 0.0042, 0.3325, 0.0129], ["Si", 0.1669, 0.6662, 0.0553], ["Si", 0.3329, 0.9993, 0.0557], ["Si", 0.1673, 0.1665, 0.0558], ["Si", 0.3347, 0.5002, 0.0558], ["Si", 0.5, 0.8321, 0.0561], ["Si", 0.5004, 0.3332, 0.056], ["Si", 0.6683, 0.667, 0.0558], ["Si", 0.8339, 0.0001, 0.056], ["Si", 0.667, 0.1661, 0.0561], ["Si", 0.8351, 0.501, 0.0555], ["Si", 0.0003, 0.8332, 0.0553], ["Si", 0.0006, 0.3335, 0.0554], ["C", 0.1667, 0.5, 0.0698], ["C", 0.3333, 0.8333, 0.0698], ["C", 0.1667, 1.0, 0.0698], ["C", 0.3333, 0.3333, 0.0698], ["C", 0.5, 0.6667, 0.0698], ["C", 0.5, 0.1667, 0.0698], ["C", 0.6667, 0.5, 0.0698], ["C", 0.8333, 0.8333, 0.0698], ["C", 0.6667, 1.0, 0.0698], ["C", 0.8333, 0.3333, 0.0698], ["C", 0.0, 0.6667, 0.0698], ["C", 0.0, 0.1667, 0.0698], ["Si", 0.1667, 0.5, 0.1119], ["Si", 0.3333, 0.8333, 0.1119], ["Si", 0.1667, 1.0, 0.1119], ["Si", 0.3333, 0.3333, 0.1119], ["Si", 0.5, 0.6667, 0.1119], ["Si", 0.5, 0.1667, 0.1119], ["Si", 0.6667, 0.5, 0.1119], ["Si", 0.8333, 0.8333, 0.1119], ["Si", 0.6667, 1.0, 0.1119], ["Si", 0.8333, 0.3333, 0.1119], ["Si", 0.0, 0.6667, 0.1119], ["Si", 0.0, 0.1667, 0.1119], ["C", 0.1667, 0.6667, 0.1259], ["C", 0.3333, 0.0, 0.1259], ["C", 0.1667, 0.1667, 0.1259], ["C", 0.3333, 0.5, 0.1259], ["C", 0.5, 0.8333, 0.1259], ["C", 0.5, 0.3333, 0.1259], ["C", 0.6667, 0.6667, 0.1259], ["C", 0.8333, 0.0, 0.1259], ["C", 0.6667, 0.1667, 0.1259], ["C", 0.8333, 0.5, 0.1259], ["C", 0.0, 0.8333, 0.1259], ["C", 0.0, 0.3333, 0.1259], ["Si", 0.1667, 0.6667, 0.1678], ["Si", 0.3333, 0.0, 0.1678], ["Si", 0.1667, 0.1667, 0.1678], ["Si", 0.3333, 0.5, 0.1678], ["Si", 0.5, 0.8333, 0.1678], ["Si", 0.5, 0.3333, 0.1678], ["Si", 0.6667, 0.6667, 0.1678], ["Si", 0.8333, 0.0, 0.1678], ["Si", 0.6667, 0.1667, 0.1678], ["Si", 0.8333, 0.5, 0.1678], ["Si", 0.0, 0.8333, 0.1678], ["Si", 0.0, 0.3333, 0.1678], ["C", 1.0, 0.5, 0.1816], ["C", 0.1667, 0.8333, 0.1816], ["C", 0.0, 0.0, 0.1816], ["C", 0.1667, 0.3333, 0.1816], ["C", 0.3333, 0.6667, 0.1816], ["C", 0.3333, 0.1667, 0.1816], ["C", 0.5, 0.5, 0.1816], ["C", 0.6667, 0.8333, 0.1816], ["C", 0.5, 1.0, 0.1816], ["C", 0.6667, 0.3333, 0.1816], ["C", 0.8333, 0.6667, 0.1816], ["C", 0.8333, 0.1667, 0.1816], ["Si", 1.0, 0.5, 0.2237], ["Si", 0.1667, 0.8333, 0.2237], ["Si", 0.0, 0.0, 0.2237], ["Si", 0.1667, 0.3333, 0.2237], ["Si", 0.3333, 0.6667, 0.2237], ["Si", 0.3333, 0.1667, 0.2237], ["Si", 0.5, 0.5, 0.2237], ["Si", 0.6667, 0.8333, 0.2237], ["Si", 0.5, 1.0, 0.2237], ["Si", 0.6667, 0.3333, 0.2237], ["Si", 0.8333, 0.6667, 0.2237], ["Si", 0.8333, 0.1667, 0.2237], ["C", 0.1667, 0.6667, 0.2377], ["C", 0.3333, 0.0, 0.2377], ["C", 0.1667, 0.1667, 0.2377], ["C", 0.3333, 0.5, 0.2377], ["C", 0.5, 0.8333, 0.2377], ["C", 0.5, 0.3333, 0.2377], ["C", 0.6667, 0.6667, 0.2377], ["C", 0.8333, 0.0, 0.2377], ["C", 0.6667, 0.1667, 0.2377], ["C", 0.8333, 0.5, 0.2377], ["C", 0.0, 0.8333, 0.2377], ["C", 0.0, 0.3333, 0.2377], ["H", 0.1667, 0.6667, 0.2615], ["H", 0.3333, 0.0, 0.2615], ["H", 0.1667, 0.1667, 0.2615], ["H", 0.3333, 0.5, 0.2615], ["H", 0.5, 0.8333, 0.2615], ["H", 0.5, 0.3333, 0.2615], ["H", 0.6667, 0.6667, 0.2615], ["H", 0.8333, 0.0, 0.2615], ["H", 0.6667, 0.1667, 0.2615], ["H", 0.8333, 0.5, 0.2615], ["H", 0.0, 0.8333, 0.2615], ["H", 0.0, 0.3333, 0.2615], ["Mg", 0.2928, 0.2116, 0.841], ["O", 0.5, 0.0029, 0.6434], ["O", 0.1032, 0.0258, 0.7837], ["Mg", 0.7054, 0.614, 0.7252], ["O", 0.5776, 0.2163, 0.9094], ["Mg", 0.1836, 0.1682, 0.9403], ["Mg", 0.0204, 0.9931, 0.8861], ["O", 0.1978, 0.6741, 0.8345], ["La", 0.9476, 0.502, 0.8516], ["O", 0.916, 0.7629, 0.7072], ["Mg", 0.0166, 0.8535, 0.9399], ["O", 0.1209, 0.6306, 0.7592], ["Mg", 0.4999, 0.8347, 0.9407], ["O", 0.0788, 0.134, 0.8512], ["La", 0.3398, 0.9763, 0.6799], ["O", 0.009, 0.4895, 0.9604], ["La", 0.6156, 0.8373, 0.8131], ["O", 0.1834, 0.0171, 0.9104], ["Mg", 0.4972, 0.0042, 0.7474], ["Mg", 0.1847, 0.3531, 0.7199], ["Mg", 0.0026, 0.7001, 0.668], ["O", 0.4, 0.2495, 0.8028], ["O", 0.5098, 0.6496, 0.9137], ["O", 0.8193, 0.6617, 0.647], ["O", 0.1625, 0.8381, 0.644], ["O", 0.3338, 0.6554, 0.9623], ["O", 0.6884, 0.5245, 0.8804], ["Mg", 0.4374, 0.5999, 0.7566], ["O", 0.6601, 0.8368, 0.6455], ["O", 0.8379, 0.6712, 0.9608], ["O", 0.3378, 0.3376, 0.909], ["Mg", 0.2724, 0.7311, 0.7911], ["O", 0.3353, 0.6717, 0.6446], ["Mg", 0.8293, 0.1657, 0.7242], ["Mg", 0.3036, 0.0643, 0.7788], ["Mg", 0.6589, 0.1096, 0.8887], ["O", 0.5151, 0.6843, 0.8526], ["O", 0.6593, 0.9609, 0.9113], ["O", 0.6746, 0.842, 0.964], ["La", 0.5636, 0.1544, 0.826], ["O", 0.6734, 0.3416, 0.6451], ["Mg", 0.6563, 0.0001, 0.6656], ["O", 0.7705, 0.7339, 0.8223], ["O", 0.0059, 0.0077, 0.9629], ["O", 0.1571, 0.3473, 0.6462], ["Mg", 0.3888, 0.271, 0.7228], ["Mg", 0.5185, 0.8053, 0.8855], ["O", 0.5835, 0.4024, 0.7069], ["La", 0.0131, 0.9993, 0.734], ["Mg", 0.2608, 0.6794, 0.7255], ["Mg", 0.6164, 0.8398, 0.7211], ["Mg", 0.8045, 0.7252, 0.8686], ["O", 0.8656, 0.3469, 0.7051], ["La", 0.7803, 0.464, 0.9235], ["La", 0.6525, 0.5263, 0.7963], ["O", 0.8371, 0.0247, 0.8127], ["O", 0.4962, 0.9835, 0.9654], ["Mg", 0.0085, 0.3113, 0.9451], ["Mg", 0.6806, 0.6971, 0.9387], ["O", 0.2833, 0.5398, 0.7011], ["Mg", 0.5155, 0.1544, 0.9493], ["Mg", 0.1669, 0.5326, 0.6668], ["O", 0.3451, 0.1675, 0.9634], ["Mg", 0.3862, 0.1847, 0.8999], ["Mg", 0.1757, 0.6712, 0.9366], ["Mg", 0.312, 0.5721, 0.8376], ["O", 0.3109, 0.3989, 0.8511], ["O", 0.6462, 0.6868, 0.7603], ["Mg", 0.7014, 0.338, 0.7263], ["O", 0.4438, 0.7855, 0.7475], ["O", 0.8023, 0.5221, 0.751], ["O", 0.7696, 0.4079, 0.8119], ["O", 0.3404, 0.3905, 0.749], ["Mg", 0.1576, 0.1738, 0.6611], ["O", 0.9963, 0.5141, 0.6456], ["La", 0.2385, 0.8581, 0.8719], ["O", 0.8122, 0.2553, 0.8628], ["O", 0.5322, 0.515, 0.9639], ["Mg", 0.8095, 0.8281, 0.6729], ["O", 0.6955, 0.1853, 0.7536], ["O", 0.5458, 0.9667, 0.8533], ["O", 0.0198, 0.184, 0.913], ["O", 0.4891, 0.4986, 0.6445], ["O", 0.1462, 0.7147, 0.6977], ["O", 0.3232, 0.156, 0.6465], ["O", 0.9864, 0.9912, 0.6472], ["O", 0.3525, 0.585, 0.7953], ["Mg", 0.4602, 0.6293, 0.6701], ["Mg", 0.8302, 0.0064, 0.9354], ["Mg", 0.1707, 0.2917, 0.8836], ["Mg", 0.4888, 0.5147, 0.8809], ["O", 0.6728, 0.3292, 0.9655], ["O", 0.8579, 0.8355, 0.9098], ["O", 0.8189, 0.9885, 0.7086], ["O", 0.0202, 0.245, 0.748], ["O", 0.404, 0.9575, 0.7907], ["Mg", 0.6293, 0.4751, 0.6661], ["La", 0.9179, 0.3923, 0.7748], ["La", 0.1926, 0.3056, 0.7909], ["O", 0.1537, 0.8134, 0.9619], ["O", 0.0325, 0.3662, 0.8169], ["O", 0.3799, 0.1158, 0.8592], ["O", 0.6233, 0.6914, 0.6963], ["O", 0.1879, 0.3393, 0.9631], ["O", 0.8192, 0.1646, 0.6453], ["Mg", 0.9219, 0.1826, 0.8402], ["O", 0.1894, 0.1834, 0.7037], ["O", 0.3417, 0.7893, 0.9075], ["Mg", 0.8364, 0.3357, 0.6634], ["O", 0.0197, 0.5919, 0.9006], ["Mg", 0.994, 0.6555, 0.7303], ["Mg", 0.3721, 0.4953, 0.941], ["Mg", 0.9661, 0.9357, 0.8203], ["O", 0.5514, 0.978, 0.7029], ["O", 0.8383, 0.1614, 0.9633], ["O", 0.0117, 0.8447, 0.856], ["O", 0.3603, 0.0797, 0.7355]]}, "structure_after_r2scan": {"lattice_angstrom": [[9.228, 5.328, 0.0], [-9.228, 5.328, 0.0], [0.0, 0.0, 45.022]], "sites_fractional": [["Si", 0.9979, 0.5051, 0.6084], ["Si", 0.1654, 0.8364, 0.6083], ["Si", 0.9927, 0.9958, 0.6104], ["Si", 0.163, 0.3365, 0.6087], ["Si", 0.332, 0.67, 0.6078], ["Si", 0.3312, 0.1657, 0.6099], ["Si", 0.4939, 0.4992, 0.608], ["Si", 0.6629, 0.8346, 0.6085], ["Si", 0.4977, 0.0005, 0.6078], ["Si", 0.6635, 0.3327, 0.6087], ["Si", 0.8277, 0.6661, 0.6097], ["Si", 0.8304, 0.1676, 0.6089], ["C", 0.1647, 0.6689, 0.5946], ["C", 0.3317, 0.0016, 0.5946], ["C", 0.1624, 0.166, 0.5965], ["C", 0.3295, 0.5009, 0.5942], ["C", 0.4983, 0.8345, 0.5941], ["C", 0.4967, 0.3327, 0.5953], ["C", 0.6634, 0.6673, 0.5951], ["C", 0.8308, 0.0008, 0.5953], ["C", 0.6648, 0.1677, 0.5945], ["C", 0.8302, 0.5015, 0.5952], ["C", 0.9953, 0.8322, 0.5955], ["C", 0.9965, 0.3361, 0.5952], ["Si", 0.1662, 0.6669, 0.5527], ["Si", 0.3331, 0.0005, 0.5528], ["Si", 0.1658, 0.1662, 0.5535], ["Si", 0.3326, 0.4999, 0.5526], ["Si", 0.4998, 0.8334, 0.5525], ["Si", 0.4992, 0.3327, 0.5531], ["Si", 0.6665, 0.667, 0.553], ["Si", 0.833, 0.0001, 0.5531], ["Si", 0.6664, 0.1669, 0.5528], ["Si", 0.8329, 0.5005, 0.5529], ["Si", 0.9988, 0.833, 0.5532], ["Si", 0.9992, 0.3338, 0.5529], ["C", 0.1667, 0.5, 0.5389], ["C", 0.3333, 0.8333, 0.5389], ["C", 0.1667, 1.0, 0.5389], ["C", 0.3333, 0.3333, 0.5389], ["C", 0.5, 0.6667, 0.5389], ["C", 0.5, 0.1667, 0.5389], ["C", 0.6667, 0.5, 0.5389], ["C", 0.8333, 0.8333, 0.5389], ["C", 0.6667, 1.0, 0.5389], ["C", 0.8333, 0.3333, 0.5389], ["C", 0.0, 0.6667, 0.5389], ["C", 0.0, 0.1667, 0.5389], ["Si", 0.1667, 0.5, 0.4968], ["Si", 0.3333, 0.8333, 0.4968], ["Si", 0.1667, 1.0, 0.4968], ["Si", 0.3333, 0.3333, 0.4968], ["Si", 0.5, 0.6667, 0.4968], ["Si", 0.5, 0.1667, 0.4968], ["Si", 0.6667, 0.5, 0.4968], ["Si", 0.8333, 0.8333, 0.4968], ["Si", 0.6667, 1.0, 0.4968], ["Si", 0.8333, 0.3333, 0.4968], ["Si", 0.0, 0.6667, 0.4968], ["Si", 0.0, 0.1667, 0.4968], ["C", 0.1667, 0.6667, 0.4828], ["C", 0.3333, 0.0, 0.4828], ["C", 0.1667, 0.1667, 0.4828], ["C", 0.3333, 0.5, 0.4828], ["C", 0.5, 0.8333, 0.4828], ["C", 0.5, 0.3333, 0.4828], ["C", 0.6667, 0.6667, 0.4828], ["C", 0.8333, 0.0, 0.4828], ["C", 0.6667, 0.1667, 0.4828], ["C", 0.8333, 0.5, 0.4828], ["C", 0.0, 0.8333, 0.4828], ["C", 0.0, 0.3333, 0.4828], ["Si", 0.1667, 0.6667, 0.4409], ["Si", 0.3333, 0.0, 0.4409], ["Si", 0.1667, 0.1667, 0.4409], ["Si", 0.3333, 0.5, 0.4409], ["Si", 0.5, 0.8333, 0.4409], ["Si", 0.5, 0.3333, 0.4409], ["Si", 0.6667, 0.6667, 0.4409], ["Si", 0.8333, 0.0, 0.4409], ["Si", 0.6667, 0.1667, 0.4409], ["Si", 0.8333, 0.5, 0.4409], ["Si", 0.0, 0.8333, 0.4409], ["Si", 0.0, 0.3333, 0.4409], ["C", 1.0, 0.5, 0.4271], ["C", 0.1667, 0.8333, 0.4271], ["C", 0.0, 0.0, 0.4271], ["C", 0.1667, 0.3333, 0.4271], ["C", 0.3333, 0.6667, 0.4271], ["C", 0.3333, 0.1667, 0.4271], ["C", 0.5, 0.5, 0.4271], ["C", 0.6667, 0.8333, 0.4271], ["C", 0.5, 1.0, 0.4271], ["C", 0.6667, 0.3333, 0.4271], ["C", 0.8333, 0.6667, 0.4271], ["C", 0.8333, 0.1667, 0.4271], ["Si", 1.0, 0.5, 0.385], ["Si", 0.1667, 0.8333, 0.385], ["Si", 0.0, 0.0, 0.385], ["Si", 0.1667, 0.3333, 0.385], ["Si", 0.3333, 0.6667, 0.385], ["Si", 0.3333, 0.1667, 0.385], ["Si", 0.5, 0.5, 0.385], ["Si", 0.6667, 0.8333, 0.385], ["Si", 0.5, 1.0, 0.385], ["Si", 0.6667, 0.3333, 0.385], ["Si", 0.8333, 0.6667, 0.385], ["Si", 0.8333, 0.1667, 0.385], ["C", 0.1667, 0.6667, 0.371], ["C", 0.3333, 0.0, 0.371], ["C", 0.1667, 0.1667, 0.371], ["C", 0.3333, 0.5, 0.371], ["C", 0.5, 0.8333, 0.371], ["C", 0.5, 0.3333, 0.371], ["C", 0.6667, 0.6667, 0.371], ["C", 0.8333, 0.0, 0.371], ["C", 0.6667, 0.1667, 0.371], ["C", 0.8333, 0.5, 0.371], ["C", 0.0, 0.8333, 0.371], ["C", 0.0, 0.3333, 0.371], ["H", 0.1667, 0.6667, 0.3472], ["H", 0.3333, 0.0, 0.3472], ["H", 0.1667, 0.1667, 0.3472], ["H", 0.3333, 0.5, 0.3472], ["H", 0.5, 0.8333, 0.3472], ["H", 0.5, 0.3333, 0.3472], ["H", 0.6667, 0.6667, 0.3472], ["H", 0.8333, 0.0, 0.3472], ["H", 0.6667, 0.1667, 0.3472], ["H", 0.8333, 0.5, 0.3472], ["H", 0.0, 0.8333, 0.3472], ["H", 0.0, 0.3333, 0.3472], ["Si", 0.003, 0.4974, 0.9981], ["Si", 0.167, 0.8301, 0.9985], ["Si", 0.0017, 0.0006, 0.9999], ["Si", 0.1737, 0.334, 0.0005], ["Si", 0.3346, 0.6629, 0.9995], ["Si", 0.3371, 0.1659, 1.0], ["Si", 0.5093, 0.501, 0.9999], ["Si", 0.6699, 0.8333, 0.0006], ["Si", 0.4997, 0.9934, 0.0013], ["Si", 0.6703, 0.3323, 0.0015], ["Si", 0.8357, 0.6662, 0.9985], ["Si", 0.8328, 0.1628, 0.9998], ["C", 0.168, 0.6642, 0.0129], ["C", 0.333, 0.997, 0.0137], ["C", 0.1696, 0.166, 0.0137], ["C", 0.3389, 0.4996, 0.0137], ["C", 0.5008, 0.8284, 0.0143], ["C", 0.503, 0.3326, 0.0144], ["C", 0.6722, 0.6677, 0.014], ["C", 0.8356, 0.9994, 0.0142], ["C", 0.6677, 0.1636, 0.0144], ["C", 0.8384, 0.5011, 0.0129], ["C", 0.0017, 0.8328, 0.0129], ["C", 0.0029, 0.332, 0.0129], ["Si", 0.1667, 0.6661, 0.0553], ["Si", 0.3327, 0.9992, 0.0556], ["Si", 0.1671, 0.1664, 0.0558], ["Si", 0.3345, 0.5001, 0.0557], ["Si", 0.4998, 0.832, 0.056], ["Si", 0.5001, 0.3331, 0.056], ["Si", 0.668, 0.6669, 0.0558], ["Si", 0.8337, 0.9998, 0.0559], ["Si", 0.6668, 0.1659, 0.056], ["Si", 0.8348, 0.5008, 0.0554], ["Si", 0.9999, 0.833, 0.0553], ["Si", 0.0004, 0.3333, 0.0554], ["C", 0.1667, 0.5, 0.0698], ["C", 0.3333, 0.8333, 0.0698], ["C", 0.1667, 1.0, 0.0698], ["C", 0.3333, 0.3333, 0.0698], ["C", 0.5, 0.6667, 0.0698], ["C", 0.5, 0.1667, 0.0698], ["C", 0.6667, 0.5, 0.0698], ["C", 0.8333, 0.8333, 0.0698], ["C", 0.6667, 1.0, 0.0698], ["C", 0.8333, 0.3333, 0.0698], ["C", 0.0, 0.6667, 0.0698], ["C", 0.0, 0.1667, 0.0698], ["Si", 0.1667, 0.5, 0.1119], ["Si", 0.3333, 0.8333, 0.1119], ["Si", 0.1667, 1.0, 0.1119], ["Si", 0.3333, 0.3333, 0.1119], ["Si", 0.5, 0.6667, 0.1119], ["Si", 0.5, 0.1667, 0.1119], ["Si", 0.6667, 0.5, 0.1119], ["Si", 0.8333, 0.8333, 0.1119], ["Si", 0.6667, 1.0, 0.1119], ["Si", 0.8333, 0.3333, 0.1119], ["Si", 0.0, 0.6667, 0.1119], ["Si", 0.0, 0.1667, 0.1119], ["C", 0.1667, 0.6667, 0.1259], ["C", 0.3333, 0.0, 0.1259], ["C", 0.1667, 0.1667, 0.1259], ["C", 0.3333, 0.5, 0.1259], ["C", 0.5, 0.8333, 0.1259], ["C", 0.5, 0.3333, 0.1259], ["C", 0.6667, 0.6667, 0.1259], ["C", 0.8333, 0.0, 0.1259], ["C", 0.6667, 0.1667, 0.1259], ["C", 0.8333, 0.5, 0.1259], ["C", 0.0, 0.8333, 0.1259], ["C", 0.0, 0.3333, 0.1259], ["Si", 0.1667, 0.6667, 0.1678], ["Si", 0.3333, 0.0, 0.1678], ["Si", 0.1667, 0.1667, 0.1678], ["Si", 0.3333, 0.5, 0.1678], ["Si", 0.5, 0.8333, 0.1678], ["Si", 0.5, 0.3333, 0.1678], ["Si", 0.6667, 0.6667, 0.1678], ["Si", 0.8333, 0.0, 0.1678], ["Si", 0.6667, 0.1667, 0.1678], ["Si", 0.8333, 0.5, 0.1678], ["Si", 0.0, 0.8333, 0.1678], ["Si", 0.0, 0.3333, 0.1678], ["C", 1.0, 0.5, 0.1816], ["C", 0.1667, 0.8333, 0.1816], ["C", 0.0, 0.0, 0.1816], ["C", 0.1667, 0.3333, 0.1816], ["C", 0.3333, 0.6667, 0.1816], ["C", 0.3333, 0.1667, 0.1816], ["C", 0.5, 0.5, 0.1816], ["C", 0.6667, 0.8333, 0.1816], ["C", 0.5, 1.0, 0.1816], ["C", 0.6667, 0.3333, 0.1816], ["C", 0.8333, 0.6667, 0.1816], ["C", 0.8333, 0.1667, 0.1816], ["Si", 1.0, 0.5, 0.2237], ["Si", 0.1667, 0.8333, 0.2237], ["Si", 0.0, 0.0, 0.2237], ["Si", 0.1667, 0.3333, 0.2237], ["Si", 0.3333, 0.6667, 0.2237], ["Si", 0.3333, 0.1667, 0.2237], ["Si", 0.5, 0.5, 0.2237], ["Si", 0.6667, 0.8333, 0.2237], ["Si", 0.5, 1.0, 0.2237], ["Si", 0.6667, 0.3333, 0.2237], ["Si", 0.8333, 0.6667, 0.2237], ["Si", 0.8333, 0.1667, 0.2237], ["C", 0.1667, 0.6667, 0.2377], ["C", 0.3333, 0.0, 0.2377], ["C", 0.1667, 0.1667, 0.2377], ["C", 0.3333, 0.5, 0.2377], ["C", 0.5, 0.8333, 0.2377], ["C", 0.5, 0.3333, 0.2377], ["C", 0.6667, 0.6667, 0.2377], ["C", 0.8333, 0.0, 0.2377], ["C", 0.6667, 0.1667, 0.2377], ["C", 0.8333, 0.5, 0.2377], ["C", 0.0, 0.8333, 0.2377], ["C", 0.0, 0.3333, 0.2377], ["H", 0.1667, 0.6667, 0.2615], ["H", 0.3333, 0.0, 0.2615], ["H", 0.1667, 0.1667, 0.2615], ["H", 0.3333, 0.5, 0.2615], ["H", 0.5, 0.8333, 0.2615], ["H", 0.5, 0.3333, 0.2615], ["H", 0.6667, 0.6667, 0.2615], ["H", 0.8333, 0.0, 0.2615], ["H", 0.6667, 0.1667, 0.2615], ["H", 0.8333, 0.5, 0.2615], ["H", 0.0, 0.8333, 0.2615], ["H", 0.0, 0.3333, 0.2615], ["Mg", 0.2895, 0.2156, 0.8409], ["O", 0.5015, 0.9995, 0.644], ["O", 0.0999, 0.0302, 0.7837], ["Mg", 0.6949, 0.6181, 0.7251], ["O", 0.5746, 0.2163, 0.9096], ["Mg", 0.1809, 0.1677, 0.9407], ["Mg", 0.0169, 0.9952, 0.8868], ["O", 0.1931, 0.6772, 0.8353], ["La", 0.9453, 0.5062, 0.852], ["O", 0.8999, 0.7619, 0.708], ["Mg", 0.012, 0.8514, 0.9403], ["O", 0.1087, 0.6319, 0.7602], ["Mg", 0.4992, 0.8342, 0.941], ["O", 0.0756, 0.1353, 0.8515], ["La", 0.3434, 0.9865, 0.6802], ["O", 0.0075, 0.4893, 0.9606], ["La", 0.6119, 0.8368, 0.8127], ["O", 0.1822, 0.0186, 0.9102], ["Mg", 0.4918, 0.0097, 0.7478], ["Mg", 0.1679, 0.3507, 0.7206], ["Mg", 0.0068, 0.7053, 0.6686], ["O", 0.397, 0.2579, 0.8028], ["O", 0.5045, 0.6521, 0.9141], ["O", 0.8203, 0.6619, 0.6474], ["O", 0.1659, 0.84, 0.6444], ["O", 0.332, 0.656, 0.9625], ["O", 0.6833, 0.529, 0.883], ["Mg", 0.4269, 0.6054, 0.7556], ["O", 0.6586, 0.8367, 0.6454], ["O", 0.8349, 0.6692, 0.961], ["O", 0.3338, 0.3395, 0.909], ["Mg", 0.2627, 0.7337, 0.7917], ["O", 0.3327, 0.669, 0.6441], ["Mg", 0.8069, 0.1608, 0.7238], ["Mg", 0.3021, 0.0736, 0.7782], ["Mg", 0.6591, 0.1127, 0.889], ["O", 0.5122, 0.6865, 0.8527], ["O", 0.6581, 0.9625, 0.9112], ["O", 0.6723, 0.8399, 0.9641], ["La", 0.5589, 0.1548, 0.8255], ["O", 0.6709, 0.3397, 0.6452], ["Mg", 0.6637, 0.0062, 0.666], ["O", 0.7655, 0.7324, 0.8224], ["O", 0.0042, 0.007, 0.9631], ["O", 0.1581, 0.3414, 0.6452], ["Mg", 0.3819, 0.2797, 0.7221], ["Mg", 0.5161, 0.8084, 0.8855], ["O", 0.5773, 0.4084, 0.7068], ["La", 0.0064, 0.0024, 0.734], ["Mg", 0.2453, 0.683, 0.7255], ["Mg", 0.6129, 0.8449, 0.7221], ["Mg", 0.7997, 0.7267, 0.8693], ["O", 0.8536, 0.349, 0.706], ["La", 0.7801, 0.4632, 0.9243], ["La", 0.6447, 0.527, 0.7957], ["O", 0.8322, 0.0252, 0.8135], ["O", 0.4946, 0.983, 0.9654], ["Mg", 0.0057, 0.3101, 0.9454], ["Mg", 0.6759, 0.6937, 0.9388], ["O", 0.2528, 0.5354, 0.7023], ["Mg", 0.5111, 0.1528, 0.9495], ["Mg", 0.1689, 0.514, 0.6638], ["O", 0.3423, 0.1674, 0.9635], ["Mg", 0.3853, 0.1889, 0.8999], ["Mg", 0.1748, 0.6734, 0.9374], ["Mg", 0.3097, 0.5772, 0.8376], ["O", 0.3046, 0.4023, 0.8513], ["O", 0.6369, 0.6958, 0.7601], ["Mg", 0.6887, 0.3388, 0.7273], ["O", 0.4329, 0.7908, 0.7455], ["O", 0.7903, 0.5253, 0.7516], ["O", 0.7617, 0.4098, 0.813], ["O", 0.3309, 0.395, 0.7487], ["Mg", 0.1545, 0.1704, 0.6609], ["O", 0.999, 0.5143, 0.6462], ["La", 0.2348, 0.8622, 0.8728], ["O", 0.8172, 0.2621, 0.8645], ["O", 0.5278, 0.514, 0.9639], ["Mg", 0.8085, 0.8291, 0.6733], ["O", 0.6874, 0.1903, 0.756], ["O", 0.5463, 0.972, 0.8533], ["O", 0.0176, 0.1828, 0.9132], ["O", 0.4909, 0.5015, 0.6442], ["O", 0.1484, 0.7564, 0.7018], ["O", 0.3232, 0.1575, 0.6466], ["O", 0.9846, 0.989, 0.6472], ["O", 0.348, 0.5931, 0.7951], ["Mg", 0.4789, 0.6516, 0.6659], ["Mg", 0.8266, 0.0039, 0.936], ["Mg", 0.1662, 0.293, 0.8837], ["Mg", 0.4848, 0.518, 0.8815], ["O", 0.6702, 0.3273, 0.9655], ["O", 0.8548, 0.8375, 0.9104], ["O", 0.816, 0.991, 0.7083], ["O", 0.007, 0.2428, 0.7489], ["O", 0.3958, 0.9605, 0.7906], ["Mg", 0.6276, 0.4732, 0.6658], ["La", 0.9101, 0.3929, 0.7748], ["La", 0.1868, 0.3092, 0.7912], ["O", 0.1511, 0.8143, 0.9622], ["O", 0.0281, 0.3672, 0.8169], ["O", 0.3783, 0.1215, 0.859], ["O", 0.6141, 0.6979, 0.6968], ["O", 0.1851, 0.3383, 0.9633], ["O", 0.8235, 0.1696, 0.6455], ["Mg", 0.9186, 0.1845, 0.8407], ["O", 0.182, 0.1857, 0.7036], ["O", 0.339, 0.7927, 0.9076], ["Mg", 0.8342, 0.3384, 0.6639], ["O", 0.0187, 0.5964, 0.9008], ["Mg", 0.9838, 0.6648, 0.7321], ["Mg", 0.3681, 0.4962, 0.9414], ["Mg", 0.963, 0.9373, 0.8207], ["O", 0.5725, 0.0066, 0.7046], ["O", 0.8369, 0.1599, 0.9635], ["O", 0.0065, 0.8452, 0.8565], ["O", 0.3658, 0.0956, 0.7355]]}, "definitions": "The barrier for holes is the channel's valence edge less the insulator's, and that for electrons is the insulator's conduction edge less the channel's. By our own rule, the glass's valence edge passes over one filled level for every 20 anions, which in oxides usually puts it 0.2 to 0.7 eV under the highest, and with nitrogen can put it further. Its conduction edge passes over up to as many empty levels that are spread over fewer than ten atoms.", "run_times": ["r²SCAN and HSE06 on the channel's crystal (8 atoms): 8 s on 16 vCPUs (Intel Xeon).", "melt, quench and vibrations of the glass with PET-MAD, 6 runs (126 atoms): 1,002 to 2,464 s each on 4 vCPUs (AMD EPYC, Intel Xeon).", "r²SCAN relaxation of the glass in the DFT code, 6 runs (126 atoms): 178 to 383 s each on 16 vCPUs (AMD EPYC, Intel Xeon).", "levels of the glass in the DFT code, once with HSE06 and twice with dielectric-dependent PBE0, 6 runs (126 atoms): 284 to 640 s each on 16 vCPUs (AMD EPYC, Intel Xeon).", "melt and quench of the insulator on the channel with PET-MAD, 10 runs (285 atoms): 657 to 2,538 s each on 16 vCPUs (AMD EPYC, Intel Xeon).", "r²SCAN relaxation of the stack in the DFT code, 10 runs (381 atoms): 284 to 684 s each on 16 vCPUs (Intel Xeon)."]}